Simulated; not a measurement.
{"series": "XPS lines: A vacancy of N, in a stack of amorphous SiO₂ between TiN(001) electrodes with 1.7 more O per nm², by its depth", "what_changes": "its depth. The atom with the hole differs too, as each member says", "about": "These values are gathered from the members' own records, and the series may have further members that aren't given here. A pair of members is compared in the methods that have both. The methods disagree on it if two put it in opposite orders, each by more than any stated margin, and it's otherwise too close to tell if one is within that margin. Signs are counted likewise. A percentage is null where the mean size is within the margin. Agreement between methods doesn't show that they're right.", "quantities": [{"quantity": "the change that the defect makes in an atom's N 1s binding energy, in eV", "methods_and_checks": ["XPS binding energies by ΔSCF in VASP 6.6.1, with plane waves to 420 eV and PAW potentials, in the meta-GGA r²SCAN, the meta-GGA LAK and the GGA PBEsol, each self-consistent. A binding energy is the total energy with one core electron taken from one atom, less the ground state's, with the atoms held. The valence electrons relax about the hole. The hole is spherical and has no spin, and the other core electrons are frozen, so there are no multiplets, spin–orbit splittings, satellites or widths. The structures were relaxed beforehand in our DFT code's r²SCAN. The runs have the one k-point (¼, ¼, 0), 0.2 eV of Gaussian smearing and no spin. The electron goes to the Fermi level, so the cell stays neutral. The hole's periodic images are removed by this study's own model of a Gaussian charge between grounded plates, with the oxide's calculated optical permittivity. The metal's electrons screen the hole, partly on its own atom, whose gain is counted in the bands within about 1 eV of the Fermi level. Holes are made only in the metal and within about 5.5 Å of it, since in so small a cell a further one and its images can pull the oxide's conduction band down to the Fermi level. The defect has the lowest form that a search found near its site, from starts that were built by rule or proposed by learned potentials. It's named as it was built, and its bonds show what it became. Only a few of the added and near atoms have a hole. Most near ones were picked for a bond to an added atom or for the largest change of their potential in our DFT code, so they aren't typical. The Fermi level sets its charge. Its own images are removed by that model too, with the static permittivity and a charge that is fitted to the far atoms' levels. Each binding energy is calculated as a difference from the same line in a gas, and put on an absolute scale by the measured N 1s at 405.56 eV in NH₃ (as given in Huang, J. Chem. Theory Comput., 20, 7990, 2024). A shift uses no measured value. Against measurements, this study's HSE06 values (r²SCAN's at metals) were off on average by 0.32 eV (28.4%) in 55 shifts of atoms at interfaces or defects (with the right sign in 50 of the 51 of 0.3 eV or more), 0.33 eV (12.1%) in 16 shifts between layers (with the right sign in 16 of the 16 of 0.3 eV or more) and 0.42 eV (42% of a typical shift of 1 eV) in 38 lines counted from another element's or from a metal's Fermi level. Our marks are 25% with nine right signs in ten for each of the first two groups, and 0.5 eV for the third. By those, the first misses. Without GeO₂'s values, whose miss led us to change Ge's PAW file, the first group was 0.29 eV (26.6%) off, and the first misses. 49 more measured values have no calculated one. A measured peak's assignment to a bonding is itself often inferred, and some were measured on another shell, as Ga's and Ge's 3d. As a test of the frozen core, HSE06's shifts between gas molecules were set against all-electron ΔSCF in PySCF: N 1s was, on average over 5 shifts, 0.07 eV (2%) off. Each value is one atom's, in one small model, and atoms of one bonding differ by a few tenths of an eV in a glass. The core is frozen but for the hole."], "members": [{"member": "a vacancy of N (built at N61), 4.2 Å into the electrode from the electrode's outer plane at interface 1: N60, 3.0 Å from the defect's centre, with bonds to six Ti", "r²SCAN": 0.11, "LAK": 0.1, "PBEsol": 0.11}, {"member": "a vacancy of N (built at N113), in the electrode's outer plane at interface 1: N112, 3.0 Å from the defect's centre, with bonds to five Ti and one Si", "r²SCAN": 0.24, "LAK": 0.22, "PBEsol": 0.24}], "agreement": {"margin": 0.1, "all methods": {"on_each_member's_sign": {"agree": 1, "disagree": 0, "too_close_to_tell": 1}, "on_each_pair's_order": {"agree": 1, "disagree": 0}}, "LAK against r²SCAN": {"on_each_member's_sign": {"agree": 1, "disagree": 0, "too_close_to_tell": 1}, "on_each_pair's_order": {"agree": 1, "disagree": 0}, "mean_difference": -0.015, "mean_absolute_difference_as_percent_of_the_mean_size": 8.6, "mean_absolute_difference_in_changes_between_members_as_percent_of_their_mean_size": 7.7}, "PBEsol against r²SCAN": {"on_each_member's_sign": {"agree": 2, "disagree": 0}, "on_each_pair's_order": {"agree": 1, "disagree": 0}, "mean_difference": 0.0, "mean_absolute_difference_as_percent_of_the_mean_size": 0.0, "mean_absolute_difference_in_changes_between_members_as_percent_of_their_mean_size": 0.0}}}, {"quantity": "the change that the defect makes in an atom's Ti 2p binding energy, in eV", "methods_and_checks": ["XPS binding energies by ΔSCF in VASP 6.6.1, with plane waves to 420 eV and PAW potentials, in the meta-GGA r²SCAN, the meta-GGA LAK and the GGA PBEsol, each self-consistent. A binding energy is the total energy with one core electron taken from one atom, less the ground state's, with the atoms held. The valence electrons relax about the hole. The hole is spherical and has no spin, and the other core electrons are frozen, so there are no multiplets, spin–orbit splittings, satellites or widths. The structures were relaxed beforehand in our DFT code's r²SCAN. The runs have the one k-point (¼, ¼, 0), 0.2 eV of Gaussian smearing and no spin. The electron goes to the Fermi level, so the cell stays neutral. The hole's periodic images are removed by this study's own model of a Gaussian charge between grounded plates, with the oxide's calculated optical permittivity. The metal's electrons screen the hole, partly on its own atom, whose gain is counted in the bands within about 1 eV of the Fermi level. Holes are made only in the metal and within about 5.5 Å of it, since in so small a cell a further one and its images can pull the oxide's conduction band down to the Fermi level. The defect has the lowest form that a search found near its site, from starts that were built by rule or proposed by learned potentials. It's named as it was built, and its bonds show what it became. Only a few of the added and near atoms have a hole. Most near ones were picked for a bond to an added atom or for the largest change of their potential in our DFT code, so they aren't typical. The Fermi level sets its charge. Its own images are removed by that model too, with the static permittivity and a charge that is fitted to the far atoms' levels. Each binding energy is calculated as a difference from the same line in a gas, and put on an absolute scale by the measured Ti 2p₃/₂ at 465.4 eV in TiCl₄ (as given in Kahk, Faraday Discuss., 236, 364, 2022). A shift uses no measured value. Against measurements, this study's HSE06 values (r²SCAN's at metals) were off on average by 0.32 eV (28.4%) in 55 shifts of atoms at interfaces or defects (with the right sign in 50 of the 51 of 0.3 eV or more), 0.33 eV (12.1%) in 16 shifts between layers (with the right sign in 16 of the 16 of 0.3 eV or more) and 0.42 eV (42% of a typical shift of 1 eV) in 38 lines counted from another element's or from a metal's Fermi level. Our marks are 25% with nine right signs in ten for each of the first two groups, and 0.5 eV for the third. By those, the first misses. Without GeO₂'s values, whose miss led us to change Ge's PAW file, the first group was 0.29 eV (26.6%) off, and the first misses. 49 more measured values have no calculated one. A measured peak's assignment to a bonding is itself often inferred, and some were measured on another shell, as Ga's and Ge's 3d. As a test of the frozen core, HSE06's shifts between gas molecules were set against all-electron ΔSCF in PySCF: Ti 2p was, in one shift, 0.29 eV (7%) too large. Each value is one atom's, in one small model, and atoms of one bonding differ by a few tenths of an eV in a glass. The core is frozen but for the hole."], "members": [{"member": "a vacancy of N (built at N61), 4.2 Å into the electrode from the electrode's outer plane at interface 1: Ti43, 2.1 Å from the defect's centre, with bonds to four N", "r²SCAN": -0.43, "LAK": -0.42, "PBEsol": -0.43}, {"member": "a vacancy of N (built at N113), in the electrode's outer plane at interface 1: Ti117, 2.3 Å from the defect's centre, with bonds to four N and one O", "r²SCAN": -0.25, "LAK": -0.23, "PBEsol": -0.25}], "agreement": {"margin": 0.1, "all methods": {"on_each_member's_sign": {"agree": 2, "disagree": 0}, "on_each_pair's_order": {"agree": 1, "disagree": 0}}, "LAK against r²SCAN": {"on_each_member's_sign": {"agree": 2, "disagree": 0}, "on_each_pair's_order": {"agree": 1, "disagree": 0}, "mean_difference": 0.015, "mean_absolute_difference_as_percent_of_the_mean_size": 4.4, "mean_absolute_difference_in_changes_between_members_as_percent_of_their_mean_size": 5.6}, "PBEsol against r²SCAN": {"on_each_member's_sign": {"agree": 2, "disagree": 0}, "on_each_pair's_order": {"agree": 1, "disagree": 0}, "mean_difference": 0.0, "mean_absolute_difference_as_percent_of_the_mean_size": 0.0, "mean_absolute_difference_in_changes_between_members_as_percent_of_their_mean_size": 0.0}}}]}